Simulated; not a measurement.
{"formula": "Al17O21N3", "space_group": "P1", "property": "second-order optical susceptibility", "method": {"name": "r²SCAN perturbation theory to third order, for the electrons at low frequency with the ions held", "program": "The DFT code, with our own scripts for the figures over directions", "known_error": "In our tests on 17 crystals with gaps over 1.5 eV in r²SCAN, a main entry was typically 15% from the one measured with infrared light and at worst 3 times it, in NaNO₂, and small entries were far rougher."}, "notes": ["The response has local fields but no excitons, and keeps r²SCAN's own gap, which is about 5.0 eV on its k-mesh, though a mesh can miss the band edges.", "d is half of χ⁽²⁾, in Voigt's notation with x along a, y along b and z normal to both. Symmetry, and Kleinman's at low frequency, gives the entries that aren't listed, and all change sign in the inverted crystal.", "A powder's d is Kurtz and Perry's root mean square over orientations, which ignores phase matching. The largest d is a size, without its sign.", "Miller's ratio is the powder's d over the cube of the mean linear susceptibility.", "The remaining notes are on the crystal's structure and ground state.", "The gap in r²SCAN is typically 20 to 30% too narrow, by our tests."], "structure": {"cell": {"a": 5.656, "b": 7.923, "c": 9.643, "alpha": 66.24, "beta": 73, "gamma": 89.6}, "sites": [["Al", "1a", 0, 0, 0], ["Al", "1a", 0.0035, 0.9971, 0.5058], ["Al", "1a", 0.0824, 0.7012, 0.8335], ["Al", "1a", 0.1705, 0.1707, 0.6706], ["Al", "1a", 0.1809, 0.6571, 0.1637], ["Al", "1a", 0.2632, 0.6252, 0.5082], ["Al", "1a", 0.3358, 0.3366, 0.8489], ["Al", "1a", 0.3517, 0.3309, 0.3306], ["Al", "1a", 0.419, 0.0327, 0.1677], ["Al", "1a", 0.5026, 0.9963, 0.5072], ["Al", "1a", 0.5951, 0.9652, 0.8413], ["Al", "1a", 0.6521, 0.6619, 0.6833], ["Al", "1a", 0.6692, 0.6589, 0.1627], ["Al", "1a", 0.744, 0.3687, 0.505], ["Al", "1a", 0.8243, 0.3295, 0.8465], ["Al", "1a", 0.8287, 0.8228, 0.3447], ["Al", "1a", 0.9233, 0.294, 0.1779], ["O", "1a", 0.0096, 0.2475, 0.0021], ["O", "1a", 0.0145, 0.2391, 0.5029], ["O", "1a", 0.1456, 0.904, 0.1723], ["O", "1a", 0.1682, 0.4164, 0.1891], ["O", "1a", 0.1678, 0.4046, 0.6833], ["O", "1a", 0.1694, 0.9242, 0.6612], ["O", "1a", 0.3206, 0.089, 0.843], ["O", "1a", 0.3272, 0.0814, 0.3427], ["O", "1a", 0.338, 0.5754, 0.8327], ["O", "1a", 0.3429, 0.5828, 0.3256], ["O", "1a", 0.4944, 0.7577, 0.0202], ["O", "1a", 0.504, 0.2407, 0.9958], ["O", "1a", 0.6619, 0.4175, 0.6837], ["O", "1a", 0.6679, 0.4205, 0.1813], ["O", "1a", 0.6804, 0.9111, 0.6662], ["O", "1a", 0.6897, 0.9046, 0.1726], ["O", "1a", 0.8415, 0.0676, 0.3468], ["O", "1a", 0.8399, 0.5764, 0.8219], ["O", "1a", 0.8477, 0.5951, 0.326], ["O", "1a", 0.9982, 0.7589, 0.5003], ["O", "1a", 1.0001, 0.7455, 0.0138], ["N", "1a", 0.4823, 0.2355, 0.5063], ["N", "1a", 0.5239, 0.7585, 0.506], ["N", "1a", 0.8615, 0.0944, 0.8359]], "relaxed_in": "r²SCAN", "starting_structure": "a calculated one from the Materials Project"}, "values": {"powder_d_pm_per_V": 0.1, "largest_d_with_pump_and_harmonic_polarised_alike_pm_per_V": 0.17, "light_polarised_for_that_d": "at θ = 84° from z and φ = 106° from x", "d_pm_per_V": {"d22": 0.13, "d13": 0.1, "d12": -0.07, "d31": 0.04, "d32": 0.03, "d11": 0.03, "d23": -0.03, "d16": -0.02, "d33": -0.01, "d14": 0.01}, "refractive_indices_for_light_polarised": {"at θ = 29° from z and φ = 103° from x": 1.775, "at θ = 63° from z and φ = −55° from x": 1.783, "at θ = 81° from z and φ = −150° from x": 1.79}, "miller_ratio_pm_per_V": 0.01}, "ground_state": {"method": "r²SCAN", "program": "dft", "energy_above_hull_meV_per_atom": 52, "magnetic_order": "none"}, "run_times": {"this_property": ["r²SCAN DFPT Raman tensors and χ⁽²⁾ with their ground state (41 atoms, 12 k-points, 36-point k-mesh for the density and further k-points of its own for the field's response): 5.1 min on 16 vCPUs (AMD EPYC)."]}}